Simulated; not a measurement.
{"title": "Selective deposition: binding and first reactions of Zr(NMe₂)₄ [tetrakis(dimethylamido)zirconium] on amorphous Si₃N₄ with 4.3 NH₂ and 4.3 NH per nm²", "notation": "A star marks what is bound to the surface. NMe₂ is dimethylamido.", "series": [{"series": "Selective deposition: Zr(NMe₂)₄ [tetrakis(dimethylamido)zirconium] on each surface", "what_changes": "the surface"}, {"series": "Selective deposition: each precursor on amorphous Si₃N₄ with 4.3 NH₂ and 4.3 NH per nm²", "what_changes": "the precursor"}], "method": {"slab": "The slab was cut from a glass that learned NEP potentials quenched from the melt, and that r²SCAN+rVV10 relaxed to zero stress. Its lower part is held, and the cut bonds there are capped with H. The learned PET-MAD-S 1.6 annealed both the glass and the slab's top, and r²SCAN+rVV10 then chose among several forms. For this record DFT relaxed all but the 39 held atoms of the slab's 105 (Si₃₁N₄₆H₂₈), in a periodic cell of 10.73 by 10.87 Å at 87° (1.16 nm²) that is 32.5 Å high.", "dft": "Plane-wave PAW DFT, with a cutoff of 510 eV (around which the plane waves fade out), the Γ point alone, Gaussian smearing of 0.01 eV and a dipole correction. Each gas is one molecule in a box, at the same cutoff. Structures were converged on r²SCAN+rVV10's own forces, to 0.03 eV/Å unless a doubt says otherwise, by our optimiser, in which a learned potential only chooses the next point. Each energy is then a single point with a search for lower electronic states, magnetic ones included. The values in HSE06-D3(BJ), optB88-vdW, rev-vdW-DF2 and ωB97M-V are such single points on r²SCAN+rVV10's structures, and not those methods' own minima or saddles.", "search_for_poses": "Poses of the whole molecule were proposed by the learned potential PET-MAD-S 1.6.0 and another learned potential, from 240 starts and by brief heating. DFT relaxed 6 of the lowest. The bound state is the lowest that stayed whole, of those and of the reactions' own starts, and a lower one may exist.", "search_for_reactions": "The sorts of reaction were chosen by rule, from the molecule's groups and the face's sites. Each was searched with the potential PET-MAD (PET-MAD-S 1.6, learned from r²SCAN without spin), with D3(BJ) added, from many docked starts at a few sites of each kind and from the lowest poses, by climbing from half-made bonds and by driving them. A second search with a learned potential proposed further paths. DFT followed the likeliest paths of the likeliest sorts, going by their tops and by how firmly their products are held. A product is its own path's, and a lower one may lie at another site. A saddle has a negative curvature in DFT, and was followed down on both sides. No barrier was searched for between the gas, the bound state and a path's own start. A lower path, or another reaction altogether, may exist.", "warnings": "The optimiser's points go through the program's interface for dynamics, which can warn of a trajectory's energy whenever the search jumps to an unrelated structure. A real change of electronic state at a given structure shows against its single point, and is then listed as a doubt.", "states": "All of these are r²SCAN+rVV10's, unless a key names another method. An atom's number is its place in the cell, and a bonded neighbour is any atom within about 1.3 times the sum of the covalent radii, which at a saddle can be a mere contact. Energies count from the surface before the step, with any arriving gas far away. An imaginary wavenumber is from DFT's curvature along a direction that the optimiser's model gave, so its size is a lower limit. A slab's gap and edges are those of the whole thin slab at its k-points, surface states and underside included, so they aren't the material's own. Where a molecule has no bound empty level, its LUMO is a state of its box. The dipole is the whole cell's, and is positive where its positive end is on top. Lists of vibrations hold the other atoms still, and so can give a smaller imaginary one. Positions are those of the molecule and the atoms that hold it, with the vacuum along +z."}, "known_errors": ["This method's transition states missed our check against measurements: r²SCAN+rVV10 put 18 of 19, mostly of small molecules on silicon and metals, lower against the gas than experiments do, and was off by 0.38 eV on average (76% of their mean size, or 3.7 decades in a rate at 250 °C), and rev-vdW-DF2 by 0.30 eV (59%). A second check judged r²SCAN+rVV10's mean errors by pass marks that we fixed beforehand. Its measurements are mostly of small molecules, and its desorptions mostly of weakly bound ones, near 200 K. The 55 free-energy barriers to desorption from metals were 22% off, mostly too high, which passes, but is no better than guessing one value for all (rev-vdW-DF2 was 30% off, mostly too low, and misses). Without Au and Ag r²SCAN+rVV10's error is 32%, which would miss. The 31 on bare oxides and graphite were 18% off, which passes (rev-vdW-DF2 was 29% off, and misses). The 20 prefactors of desorption were 1.5 decades off, mostly too high, which only just passes, but is no better than guessing one value for all. The 16 free-energy barriers to a first reaction on metals were 26% off, mostly too low, which misses (rev-vdW-DF2 was 26% off, mostly too low, and misses). The 14 free-energy barriers to a layer's decomposition on metals were 51% off, mostly too high, which misses, and is no better than guessing one value for all (rev-vdW-DF2 was 50% off, and misses). The worst was four times too high, in a perfect layer that left its fragments no free site, and 3 more layers gave no value. The 10 chances that a precursor reacts at a collision were 4.2 decades off, too high in 8, which misses, and is no better than guessing one value for all (rev-vdW-DF2 was 4.0 decades off, too high in 8, and misses). About half of those references are our estimates from the dose that saturates a face, whereas the calculation is for its best site. The 12 chances that H₂ or CH₄ reacts at a collision with a metal were 1.6 decades off, too high in 12, which passes (rev-vdW-DF2 was 1.0 decades off, too high in 10, and passes). The 43 full layers' densities were 27% off, which misses. On metals the outcome was right for 42 of 43 molecules that react on heating, and 18 of 27 that leave whole, which misses. Another 5 of its slowest cases hadn't ended. No rate was checked for a precursor of Mo, Ru or Hf, on a native oxide, or for any precursor on a layer.", "In r²SCAN+rVV10, 39 bound states moved by 0.02 eV on average (1% of the binding), and by 0.2 eV at most. The tops of 34 fastest reactions moved by 0.11 eV (11% of the barrier): four were lower by 0.1 to 0.5 eV, and three were higher, the worst by 0.8 and 1.2 eV. Once a slower reaction's top fell by 0.5 eV, which made it the fastest. Both searches share their potentials and their rules for sites, so they can miss the same path.", "Outside the rates, energies are electronic ones, extrapolated to no smearing, with no zero-point, thermal or entropy terms and no spin–orbit coupling. They hold for this slab and coverage, and the slab's size wasn't varied for this case.", "The face is one ideal slab, without steps, defects or impurities other than any that its description names, and it carries one such molecule in each cell.", "These are calculated steps on ideal slabs, and no forecast of whether or where a film grows, even where the methods agree. A rule that we built on such steps called 22 of 50 published cases of selective deposition rightly (44%), where always saying “no selectivity” gets 25.", "The Si₃N₄ slab isn't in its lowest form. The values here count from the slab as it was prepared, unless they say otherwise."], "doubts": ["This is one patch of 1.2 nm² of one glass, whose sites differ from each other and from other patches'. Its top has tetrahedra that share an edge, which may be unusually reactive."], "binding": {"value": {"quantity": "adsorption energy, which is negative where it binds. With its sign turned it's the barrier to desorption, if none lies in the way of adsorption", "eV": {"r²SCAN+rVV10": -1.21, "HSE06-D3(BJ)": -1.31, "optB88-vdW": -1.33, "rev-vdW-DF2": -0.99, "ωB97M-V": -1.31}, "agreement": "The slab's 5 methods with dispersion agree on the sign, and span 0.34 eV, or 28% of r²SCAN+rVV10's value."}, "relaxed_poses_above_the_lowest_in_r²SCAN+rVV10_eV": "0.00 (it reacted), 0.38 (it reacted), 0.74 (it reacted), 0.94, 1.14, 1.14. These are the relaxations' own energies, before any search for a lower magnetic state.", "held_by": "1 bond between its Zr and the face's N and 2 hydrogen bonds between its N and the face's H", "shortest_distances_Å": {"its Zr to the face's N": 2.59, "its N to the face's H": 2.09}, "states": {"the surface alone": {"bonded_neighbours_Å": {"N72": "H90 1.01, Si69 1.74, Si59 1.75", "H90": "N72 1.01"}, "bader_charges_e": {"N72": -1.96, "H90": 0.37}, "gap_eV": {"r²SCAN+rVV10": 3.77, "HSE06-D3(BJ)": 4.4}, "band_edges_from_the_vacuum_eV": {"r²SCAN+rVV10": {"highest_filled": -4.53, "lowest_empty": -0.76}, "HSE06-D3(BJ)": {"highest_filled": -5.15, "lowest_empty": -0.75}}, "dipole_e_Å": 0.48}, "the free molecule": {"bonded_neighbours_Å": {"Zr106": "N135 2.06, N117 2.06, N108 2.06, N126 2.06"}, "bader_charges_e": {"Zr106": 2.36}, "homo_lumo_gap_eV": {"r²SCAN+rVV10": 4.13, "HSE06-D3(BJ)": 4.75}}, "the bound molecule": {"bonded_neighbours_Å": {"N72": "H90 1.02, Si69 1.78, Si59 1.80, Zr106 2.59", "H90": "N72 1.02", "Zr106": "N126 2.05, N117 2.07, N135 2.11, N108 2.12, N72 2.59"}, "bader_charges_e": {"N72": -1.97, "H90": 0.38, "Zr106": 2.39, "sum over the atoms from the gas": 0.0}, "gap_eV": {"r²SCAN+rVV10": 3.25, "HSE06-D3(BJ)": 4.03}, "dipole_e_Å": -0.02}}, "vibrations": {"method": "r²SCAN+rVV10, harmonic, with imaginary wavenumbers written as negative", "moving_atoms": "C8H26N5Zr", "zero_point_energy_less_the_reactants_eV": 0.07, "wavenumbers_per_cm": [3395, 3198, 3094, 3077, 3070, 3061, 3050, 3047, 3031, 3026, 2993, 2974, 2959, 2949, 2944, 2935, 2926, 2923, 2918, 2914, 2912, 2910, 2910, 2907, 2886, 2875, 1512, 1507, 1505, 1504, 1493, 1488, 1487, 1485, 1478, 1474, 1470, 1468, 1461, 1458, 1457, 1453, 1451, 1448, 1445, 1445, 1429, 1425, 1422, 1420, 1269, 1267, 1263, 1260, 1243, 1181, 1173, 1172, 1161, 1151, 1149, 1147, 1142, 1107, 1104, 1094, 1089, 1084, 1083, 1078, 1072, 1072, 980, 960, 955, 950, 874, 771, 697, 554, 531, 525, 520, 509, 383, 337, 332, 326, 317, 314, 299, 282, 280, 264, 261, 249, 240, 234, 223, 208, 201, 191, 187, 177, 152, 139, 137, 123, 111, 104, 96, 87, 80, 69, 68, 61, 57, 48, 35, 29]}, "positions_Å": "Si59 -0.09 8.54 12.41; Si69 2.15 9.33 12.86; N72 0.90 8.64 13.91; H90 1.11 7.69 14.22; Zr106 1.24 8.81 16.47; C107 0.65 5.81 17.19; N108 0.31 6.92 16.31; C109 -1.06 6.81 15.87; H110 0.02 5.79 18.09; H111 0.51 4.84 16.68; H112 1.69 5.88 17.51; H113 -1.24 5.88 15.31; H114 -1.32 7.65 15.21; H115 -1.78 6.83 16.72; C116 2.77 8.58 19.30; N117 1.57 8.69 18.51; C118 0.39 8.61 19.35; H119 2.81 7.64 19.86; H120 3.65 8.63 18.65; H121 2.85 9.39 20.04; H122 -0.53 8.66 18.75; H123 0.34 9.43 20.09; H124 0.36 7.67 19.92; C125 3.85 7.56 15.82; N126 3.24 8.85 16.05; C127 4.21 9.91 16.19; H128 4.60 7.32 16.59; H129 4.34 7.50 14.84; H130 3.09 6.77 15.83; H131 3.71 10.86 16.39; H132 4.91 9.71 17.02; H133 4.81 10.05 15.27; C134 -1.26 10.58 15.90; N135 0.01 10.53 16.58; C136 0.04 11.50 17.67; H137 -1.28 9.87 15.07; H138 -2.11 10.34 16.57; H139 -1.46 11.58 15.49; H140 0.99 11.44 18.21; H141 -0.07 12.53 17.29; H142 -0.77 11.33 18.39"}, "reactions": [{"sort": "exchange of its NMe₂ with the face's N–H", "equation": "N–H* + Zr(NMe₂)₄ → N–Zr(NMe₂)₃* + HNMe₂", "reacting_bonds": {"where_the_path's_search_began": "at an NH₂ bonded to one Si, with the proton of a neighbour, an NH₂ bonded to one Si", "bonds_to_form": ["H93–N117", "Zr106–N103"], "bonds_to_break": ["N91–H93"], "pairs_that_the_search_drew_together": ["H105–N91"], "bonds_free_to_break_or_stay": ["Zr106–N117", "N103–H105"]}, "outcome": "One saddle was found on the path. The product has a lower form, which a learned potential found and DFT relaxed, and the way to it wasn't calculated.", "doubts": ["Some of these results are doubtful; see the notes after them."], "values": [{"quantity": "barrier, from the bound molecule to the highest saddle", "eV": {"r²SCAN+rVV10": 0.25, "HSE06-D3(BJ)": 0.36, "optB88-vdW": 0.35, "rev-vdW-DF2": 0.31, "ωB97M-V": 0.31}, "agreement": "The slab's 5 methods with dispersion span 0.11 eV, or 44% of r²SCAN+rVV10's value."}, {"quantity": "energy of the highest saddle, from the reactants apart", "eV": {"r²SCAN+rVV10": -0.96, "HSE06-D3(BJ)": -0.95, "optB88-vdW": -0.98, "rev-vdW-DF2": -0.68, "ωB97M-V": -1.0}, "agreement": "The slab's 5 methods with dispersion agree on the sign, and span 0.32 eV, or 33% of r²SCAN+rVV10's value."}, {"quantity": "reaction energy with all the products on the surface, from the reactants apart", "eV": {"r²SCAN+rVV10": -1.06, "HSE06-D3(BJ)": -1.09, "optB88-vdW": -1.11, "rev-vdW-DF2": -0.79, "ωB97M-V": -1.17}, "agreement": "The slab's 5 methods with dispersion agree on the sign, and span 0.38 eV, or 36% of r²SCAN+rVV10's value."}, {"quantity": "reaction energy with the by-product in the gas, from the reactants apart", "eV": {"r²SCAN+rVV10": -0.4, "HSE06-D3(BJ)": -0.57, "optB88-vdW": -0.45, "rev-vdW-DF2": -0.27, "ωB97M-V": -0.46}, "agreement": "The slab's 5 methods with dispersion agree on the sign, and span 0.30 eV, or 75% of r²SCAN+rVV10's value."}, {"quantity": "the same, with the product in its settled form", "eV": {"r²SCAN+rVV10": -1.1, "HSE06-D3(BJ)": -1.26, "optB88-vdW": -1.12, "rev-vdW-DF2": -0.92, "ωB97M-V": -1.25}, "agreement": "The slab's 5 methods with dispersion agree on the sign, and span 0.34 eV, or 31% of r²SCAN+rVV10's value."}, {"quantity": "desorption energy of the by-product, which includes the surface's relaxation afterwards, with no barrier searched for", "eV": {"r²SCAN+rVV10": 0.66, "HSE06-D3(BJ)": 0.53, "optB88-vdW": 0.66, "rev-vdW-DF2": 0.53, "ωB97M-V": 0.71}, "agreement": "The slab's 5 methods with dispersion agree on the sign, and span 0.18 eV, or 27% of r²SCAN+rVV10's value."}], "states": [{"state": "the path's start", "is": "a minimum", "energy_eV": -1.19, "lengths_Å": {"H93–N117": 1.95, "Zr106–N103": 2.71, "N91–H93": 1.03, "H105–N91": 2.38, "Zr106–N117": 2.2, "N103–H105": 1.01}, "bonded_neighbours_Å": {"N91": "H92 1.01, H93 1.03, Si61 1.71", "H93": "N91 1.03", "N103": "H105 1.01, H104 1.01, Si71 1.74, Zr106 2.71", "H105": "N103 1.01", "Zr106": "N126 2.09, N135 2.10, N108 2.17, N117 2.20, N97 2.45, N103 2.71", "N117": "C118 1.44, C116 1.45, Zr106 2.20"}, "bader_charges_e": {"N91": -1.63, "H93": 0.44, "N103": -1.59, "H105": 0.4, "Zr106": 2.44, "N117": -1.23, "sum over the atoms from the gas": -0.05}, "gap_eV": {"r²SCAN+rVV10": 2.9, "HSE06-D3(BJ)": 3.72}, "dipole_e_Å": -0.26, "other_bonds_since_the_reactants": "N97–Zr106 formed"}, {"state": "the saddle", "is": "a saddle", "energy_eV": -0.96, "lengths_Å": {"H93–N117": 1.29, "Zr106–N103": 2.6, "N91–H93": 1.3, "H105–N91": 2.11, "Zr106–N117": 2.36, "N103–H105": 1.02}, "angles_deg": {"N91–H93–N117": 166, "Zr106–N117–H93": 107, "N117–Zr106–N103": 73, "H105–N103–Zr106": 100}, "imaginary_wavenumber_per_cm": 928, "bonded_neighbours_Å": {"N91": "H92 1.01, H93 1.30, Si61 1.69", "H93": "N117 1.29, N91 1.30", "N103": "H104 1.01, H105 1.02, Si71 1.75, Zr106 2.60", "H105": "N103 1.02", "Zr106": "N126 2.08, N135 2.09, N108 2.13, N117 2.36, N97 2.43, N103 2.60", "N117": "H93 1.29, C118 1.46, C116 1.47, Zr106 2.36"}, "bader_charges_e": {"N91": -1.74, "H93": 0.49, "N103": -1.6, "H105": 0.42, "Zr106": 2.45, "N117": -1.18}, "gap_eV": {"r²SCAN+rVV10": 3.37, "HSE06-D3(BJ)": 4.11}, "dipole_e_Å": 0.09, "other_bonds_since_the_reactants": "N97–Zr106 formed"}, {"state": "the path's end", "is": "a minimum", "energy_eV": -1.06, "lengths_Å": {"H93–N117": 1.08, "Zr106–N103": 2.55, "N91–H93": 1.65, "H105–N91": 1.95, "Zr106–N117": 2.47, "N103–H105": 1.04}, "bonded_neighbours_Å": {"N91": "H92 1.02, Si61 1.67", "H93": "N117 1.08", "N103": "H104 1.02, H105 1.04, Si71 1.76, Zr106 2.55", "H105": "N103 1.04", "Zr106": "N126 2.08, N135 2.09, N108 2.12, N97 2.43, N117 2.47, N103 2.55", "N117": "H93 1.08, C118 1.47, C116 1.47, Zr106 2.47"}, "bader_charges_e": {"N91": -1.78, "H93": 0.47, "N103": -1.61, "H105": 0.43, "Zr106": 2.44, "N117": -1.16}, "gap_eV": {"r²SCAN+rVV10": 3.39, "HSE06-D3(BJ)": 4.2}, "dipole_e_Å": 0.31, "other_bonds_since_the_reactants": "N97–Zr106 formed"}, {"state": "the surface after the step", "is": "a minimum", "lengths_Å": {"Zr106–N103": 2.34, "H105–N91": 1.72, "N103–H105": 1.09}, "bonded_neighbours_Å": {"N91": "H92 1.02, Si61 1.68", "N103": "H104 1.02, H105 1.09, Si71 1.76, Zr106 2.34", "H105": "N103 1.09", "Zr106": "N135 2.03, N126 2.06, N108 2.08, N103 2.34, N97 2.46"}, "bader_charges_e": {"N91": -1.79, "N103": -1.67, "H105": 0.47, "Zr106": 2.41}, "gap_eV": {"r²SCAN+rVV10": 3.8, "HSE06-D3(BJ)": 4.43}, "band_edges_from_the_vacuum_eV": {"r²SCAN+rVV10": {"highest_filled": -4.67, "lowest_empty": -0.87}, "HSE06-D3(BJ)": {"highest_filled": -5.27, "lowest_empty": -0.85}}, "dipole_e_Å": 0.35, "other_bonds_since_the_reactants": "N97–Zr106 formed"}, {"state": "the leaving gas", "is": "a molecule of C₂H₇N", "lengths_Å": {"H93–N117": 1.01}, "bonded_neighbours_Å": {"H93": "N117 1.01", "N117": "H93 1.01, C116 1.45, C118 1.45"}, "bader_charges_e": {"H93": 0.34, "N117": -1.03}, "homo_lumo_gap_eV": {"r²SCAN+rVV10": 5.15, "HSE06-D3(BJ)": 5.6}}, {"state": "the settled product", "bonded_neighbours_Å": {"N91": "H92 1.01, H105 1.02, Si61 1.74", "N103": "H104 1.02, Si71 1.69, Zr106 2.15", "H105": "N91 1.02", "Zr106": "N135 2.05, N126 2.06, N108 2.12, N103 2.15, N97 2.52"}, "bader_charges_e": {"N91": -1.59, "N103": -1.8, "H105": 0.4, "Zr106": 2.43}, "gap_eV": {"r²SCAN+rVV10": 3.52, "HSE06-D3(BJ)": 4.27}, "dipole_e_Å": 0.07}], "vibrations_at_its_top": {"method": "r²SCAN+rVV10, harmonic, with imaginary wavenumbers written as negative", "moving_atoms": "C8H29N6Zr", "zero_point_energy_less_the_reactants_eV": 0.06, "wavenumbers_per_cm": [3536, 3502, 3433, 3378, 3118, 3113, 3103, 3097, 3091, 3075, 3066, 3054, 3025, 3008, 2980, 2951, 2948, 2944, 2939, 2934, 2932, 2924, 2921, 2918, 2912, 2909, 2902, 2883, 1645, 1571, 1553, 1510, 1508, 1507, 1503, 1495, 1492, 1487, 1487, 1485, 1481, 1479, 1473, 1471, 1467, 1465, 1463, 1459, 1457, 1452, 1445, 1439, 1427, 1424, 1419, 1415, 1264, 1258, 1243, 1239, 1163, 1156, 1155, 1148, 1145, 1144, 1131, 1130, 1099, 1097, 1096, 1095, 1075, 1066, 1060, 1059, 1015, 987, 976, 957, 947, 922, 913, 856, 654, 600, 533, 529, 528, 520, 505, 472, 466, 391, 368, 362, 351, 345, 325, 316, 306, 289, 284, 276, 258, 253, 247, 244, 234, 228, 221, 220, 216, 208, 188, 180, 170, 157, 150, 146, 138, 117, 108, 103, 89, 82, 63, 61, 55, 35, 25, -922]}, "positions_Å": {"the saddle": "Si61 9.41 2.78 12.34; Si71 12.00 1.42 13.22; N91 9.04 3.16 13.94; H92 8.43 2.48 14.37; H93 9.69 3.68 14.94; N97 12.00 4.98 13.98; N103 11.58 1.88 14.86; H104 11.78 1.12 15.51; H105 10.57 2.05 14.87; Zr106 12.43 3.96 16.15; C107 15.40 4.37 16.67; N108 14.43 4.49 15.59; C109 14.98 5.40 14.61; H110 16.35 3.94 16.31; H111 15.64 5.35 17.10; H112 15.02 3.74 17.47; H113 16.02 5.15 14.36; H114 15.02 6.44 14.97; H115 14.42 5.40 13.67; C116 9.38 3.16 16.97; N117 10.08 4.11 16.10; C118 9.37 5.39 16.14; H119 8.35 2.99 16.63; H120 9.90 2.20 16.99; H121 9.31 3.52 18.00; H122 9.90 6.15 15.58; H123 9.25 5.76 17.16; H124 8.36 5.28 15.71; C125 13.74 1.29 17.02; N126 12.95 2.42 17.45; C127 12.82 2.43 18.89; H128 13.94 1.32 15.95; H129 13.26 0.32 17.25; H130 14.72 1.28 17.53; H131 12.23 3.29 19.22; H132 12.33 1.52 19.26; H133 13.80 2.50 19.39; C134 13.18 6.77 17.41; N135 12.33 5.60 17.43; C136 11.44 5.70 18.57; H137 13.85 6.76 16.56; H138 12.58 7.70 17.36; H139 13.80 6.85 18.32; H140 10.75 4.86 18.62; H141 12.00 5.72 19.52; H142 10.84 6.63 18.55", "the surface after the step": "Si61 9.42 2.79 12.35; Si71 11.98 1.39 13.18; N91 9.20 3.25 13.95; H92 8.60 2.65 14.51; N97 11.97 4.82 14.02; N103 11.51 1.94 14.79; H104 11.33 1.15 15.41; H105 10.58 2.47 14.61; Zr106 13.00 3.45 15.78; C107 15.75 4.59 16.55; N108 14.72 4.60 15.53; C109 15.02 5.62 14.56; H110 16.75 4.42 16.13; H111 15.79 5.56 17.08; H112 15.56 3.81 17.29; H113 16.03 5.50 14.13; H114 15.01 6.63 15.01; H115 14.32 5.63 13.73; C125 14.68 1.02 16.17; N126 13.82 1.93 16.90; C127 13.76 1.60 18.30; H128 14.71 1.28 15.10; H129 14.32 -0.02 16.22; H130 15.71 1.05 16.54; H131 13.11 2.31 18.83; H132 13.37 0.59 18.47; H133 14.75 1.64 18.77; C134 12.22 5.78 17.76; N135 11.98 4.48 17.19; C136 10.73 3.90 17.65; H137 13.16 6.19 17.40; H138 11.41 6.49 17.50; H139 12.26 5.74 18.86; H140 10.58 2.90 17.20; H141 10.72 3.77 18.74; H142 9.87 4.51 17.37"}, "notes_on_the_results": {"doubts": ["A neighbouring proton served, and at the path's end its group hasn't got the reacting group's own in return.", "In the saddle the molecule comes within 2.9 Å of its periodic image, so the values are those of a crowded layer."]}}, {"sort": "a reaction in which the face's N–Si bond parts", "equation": "Zr(NMe₂)₄ → ZrC₈H₂₄N₄*, with new covalent bonds, with further changes of bonds (path 1 of 2)", "reacting_bonds": {"where_the_path's_search_began": "as in a pose that reacted while it was relaxed", "bonds_to_form": ["N108–Si62"], "bonds_to_break": ["N48–Si62"]}, "outcome": "One saddle was found on the path. The product has a lower form, which a learned potential found and DFT relaxed, and the way to it wasn't calculated. The reaction energy is that form's.", "doubts": ["Some of these results are doubtful; see the notes after them."], "values": [{"quantity": "barrier, from the bound molecule to the highest saddle", "eV": {"r²SCAN+rVV10": 1.28, "HSE06-D3(BJ)": 1.29, "optB88-vdW": 1.27, "rev-vdW-DF2": 1.27, "ωB97M-V": 1.24}, "agreement": "The slab's 5 methods with dispersion span 0.05 eV, or 4% of r²SCAN+rVV10's value."}, {"quantity": "energy of the highest saddle, from the reactants apart", "eV": {"r²SCAN+rVV10": 0.07, "HSE06-D3(BJ)": -0.02, "optB88-vdW": -0.05, "rev-vdW-DF2": 0.29, "ωB97M-V": -0.06}, "agreement": "The slab's 5 methods with dispersion disagree on the sign, and span 0.35 eV, about a value near zero."}, {"quantity": "reaction energy with all the products on the surface, from the reactants apart", "eV": {"r²SCAN+rVV10": -2.03, "HSE06-D3(BJ)": -2.03, "optB88-vdW": -2.14, "rev-vdW-DF2": -1.78, "ωB97M-V": -2.04}, "agreement": "The slab's 5 methods with dispersion agree on the sign, and span 0.36 eV, or 18% of r²SCAN+rVV10's value."}], "states": [{"state": "the saddle", "is": "a saddle", "energy_eV": 0.07, "lengths_Å": {"N108–Si62": 2.49, "N48–Si62": 2.26}, "angles_deg": {"N48–Si62–N108": 146}, "imaginary_wavenumber_per_cm": 220, "bonded_neighbours_Å": {"N48": "Si31 1.72, Si61 1.79, Si62 2.26", "Si62": "N68 1.69, N56 1.76, N94 1.77, N48 2.26", "N108": "C107 1.46, C109 1.46, Zr106 2.21"}, "bader_charges_e": {"N48": -2.26, "Si62": 3.08, "N108": -1.24, "sum over the atoms from the gas": 0.0}, "gap_eV": {"r²SCAN+rVV10": 3.48, "HSE06-D3(BJ)": 4.32}, "dipole_e_Å": 0.39, "other_bonds_since_the_reactants": "N94–Zr106 formed"}, {"state": "the settled product", "bonded_neighbours_Å": {"N48": "Si31 1.74, Si46 1.78, Si61 1.81", "Si62": "N68 1.71, N56 1.73, N94 1.75, N108 1.82", "N108": "C109 1.48, C107 1.48, Si62 1.82, Zr106 2.40"}, "bader_charges_e": {"N48": -2.38, "Si62": 3.18, "N108": -1.5}, "gap_eV": {"r²SCAN+rVV10": 3.31, "HSE06-D3(BJ)": 4.24}, "dipole_e_Å": 0.56}], "notes_on_the_results": {"doubts": ["By the path's end, Si46–N55 parted too. The energies include that."]}}, {"sort": "a reaction in which the face's N–Si bond parts", "equation": "Zr(NMe₂)₄ → ZrC₈H₂₄N₄*, with new covalent bonds, with further changes of bonds (path 2 of 2)", "reacting_bonds": {"where_the_path's_search_began": "as in a pose that reacted while it was relaxed", "bonds_to_form": ["N108–Si62"], "bonds_to_break": ["N48–Si62"]}, "outcome": "One saddle was found on the path. The product has a lower form, which a learned potential found and DFT relaxed, and the way to it wasn't calculated. The reaction energy is that form's.", "doubts": ["Some of these results are doubtful; see the notes after them."], "values": [{"quantity": "barrier, from the bound molecule to the highest saddle", "eV": {"r²SCAN+rVV10": 1.28, "HSE06-D3(BJ)": 1.29, "optB88-vdW": 1.27, "rev-vdW-DF2": 1.27, "ωB97M-V": 1.25}, "agreement": "The slab's 5 methods with dispersion span 0.04 eV, or 3% of r²SCAN+rVV10's value."}, {"quantity": "energy of the highest saddle, from the reactants apart", "eV": {"r²SCAN+rVV10": 0.07, "HSE06-D3(BJ)": -0.02, "optB88-vdW": -0.05, "rev-vdW-DF2": 0.29, "ωB97M-V": -0.06}, "agreement": "The slab's 5 methods with dispersion disagree on the sign, and span 0.35 eV, about a value near zero."}, {"quantity": "reaction energy with all the products on the surface, from the reactants apart", "eV": {"r²SCAN+rVV10": -2.02, "HSE06-D3(BJ)": -2.03, "optB88-vdW": -2.14, "rev-vdW-DF2": -1.78, "ωB97M-V": -2.04}, "agreement": "The slab's 5 methods with dispersion agree on the sign, and span 0.36 eV, or 18% of r²SCAN+rVV10's value."}], "states": [{"state": "the saddle", "is": "a saddle", "energy_eV": 0.07, "lengths_Å": {"N108–Si62": 2.49, "N48–Si62": 2.26}, "angles_deg": {"N48–Si62–N108": 146}, "imaginary_wavenumber_per_cm": 222, "bonded_neighbours_Å": {"N48": "Si31 1.72, Si61 1.79, Si62 2.26", "Si62": "N68 1.69, N56 1.76, N94 1.77, N48 2.26", "N108": "C107 1.46, C109 1.46, Zr106 2.21"}, "bader_charges_e": {"N48": -2.25, "Si62": 3.07, "N108": -1.24, "sum over the atoms from the gas": 0.0}, "gap_eV": {"r²SCAN+rVV10": 3.47, "HSE06-D3(BJ)": 4.31}, "dipole_e_Å": 0.38, "other_bonds_since_the_reactants": "N94–Zr106 formed"}, {"state": "the settled product", "bonded_neighbours_Å": {"N48": "Si31 1.74, Si46 1.78, Si61 1.81", "Si62": "N68 1.71, N56 1.73, N94 1.75, N108 1.82", "N108": "C109 1.48, C107 1.48, Si62 1.82, Zr106 2.40"}, "bader_charges_e": {"N48": -2.38, "Si62": 3.19, "N108": -1.5}, "gap_eV": {"r²SCAN+rVV10": 3.3, "HSE06-D3(BJ)": 4.23}, "dipole_e_Å": 0.56}], "notes_on_the_results": {"doubts": ["By the path's end, Si46–N55 parted too. The energies include that."]}}], "rates": {"about": "Rates are by transition-state theory, from each named method's energies on r²SCAN+rVV10's structures, with a value for each temperature. The spread is the range of the methods' logarithms. rev-vdW-DF2 and optB88-vdW are close kin, so their agreement shows little. Gases are ideal, with their translation, rigid rotation, symmetry number and spin. Calculated vibrations are r²SCAN+rVV10's harmonic ones, of the whole molecule and of the surface's light atoms that it engages. A small imaginary one counts as real, and any under 50 cm⁻¹ is raised to that. Estimated vibrations come from a rule of ours, which turns a gas's rigid motions into soft vibrations and is fitted to calculated ones, so their prefactors are only typical ones. On 919 calculated states, most of them outside that fit, it misses the free energy's thermal part by 12% on average (about 13-fold in a rate at 280 °C), and by far more with bulky ligands, so it's shifted to match a like calculated state where there is one. Every site is taken to cover 0.2 nm², to match the calculated one, to ignore its neighbours and to trap each molecule that strikes it while it's empty. Desorption follows from that by detailed balance. “At once” marks a constant over kT/h, about 10¹³ s⁻¹, where this theory fails and no spread is given. A reaction's rate is how fast an unreacted site is converted for good, if that were its only reaction. A product can fall back until its by-product leaves, or until a further step uses it up, which is assumed to take a second. Only the time that a site spends unreacted is counted, so a rate can exceed that step's. The rate includes the wait for a molecule, so it can't exceed the collisions, and methods that all reach that limit may still differ on the barrier. Tunnelling, other conformers and a weakly bound molecule's free gliding are left out, so the spread isn't the whole error. These are single steps on an ideal face, and not rates of growth.", "celsius": [150, 250, 350, 450], "gas_pressure_Pa": 10, "log10_collisions_with_a_site_per_second": [4.2, 4.1, 4.1, 4.1], "the_whole_molecule": {"vibrations": "calculated", "entropy_of_adsorption_J_per_mol_K_at_250_C_and_1_bar": -248, "desorption": {"log10_prefactor_per_second_at_250_C": 20.9, "arrhenius_activation_energy_eV_at_250_C": {"r²SCAN+rVV10": 1.11, "rev-vdW-DF2": 0.89, "optB88-vdW": 1.23, "HSE06-D3(BJ)": 1.21, "ωB97M-V": 1.21}, "log10_rate_constant_per_second": {"r²SCAN+rVV10": [7.6, 10.1, 11.8, 13.1], "rev-vdW-DF2": [10.3, 12.3, "at once", "at once"], "optB88-vdW": [6.2, 9.0, 10.9, 12.3], "HSE06-D3(BJ)": [6.4, 9.2, 11.0, 12.4], "ωB97M-V": [6.5, 9.2, 11.1, 12.4], "spread": [4.1, 3.3, null, null]}}, "log10_share_of_sites_taken_if_it_did_not_react": {"r²SCAN+rVV10": [-3.4, -6.0, -7.7, -9.0], "rev-vdW-DF2": [-6.1, -8.2, -9.6, -10.6], "optB88-vdW": [-2.0, -4.9, -6.8, -8.2], "HSE06-D3(BJ)": [-2.2, -5.0, -6.9, -8.3], "ωB97M-V": [-2.3, -5.1, -7.0, -8.3], "spread": [4.1, 3.3, 2.8, 2.4]}}, "reactions": [{"equation": "N–H* + Zr(NMe₂)₄ → N–Zr(NMe₂)₃* + HNMe₂", "vibrations": "calculated", "over_its_transition_state_from_the_bound_molecule": {"log10_prefactor_per_second_at_250_C": 10.5, "arrhenius_activation_energy_eV_at_250_C": {"r²SCAN+rVV10": 0.2, "rev-vdW-DF2": 0.26, "optB88-vdW": 0.3, "HSE06-D3(BJ)": 0.31, "ωB97M-V": 0.25}, "log10_rate_constant_per_second": {"r²SCAN+rVV10": [8.1, 8.6, 8.9, 9.1], "rev-vdW-DF2": [7.4, 8.0, 8.4, 8.7], "optB88-vdW": [6.9, 7.6, 8.0, 8.4], "HSE06-D3(BJ)": [6.8, 7.5, 8.0, 8.3], "ωB97M-V": [7.4, 8.0, 8.4, 8.7], "spread": [1.3, 1.1, 0.9, 0.8]}}, "log10_reverse_rate_constant_per_second": {"r²SCAN+rVV10": ["at once", 13.0, 13.0, 13.0], "rev-vdW-DF2": [12.7, 12.8, 12.9, 12.9], "optB88-vdW": [12.6, 12.7, 12.7, 12.8], "HSE06-D3(BJ)": [12.4, 12.5, 12.6, 12.7], "ωB97M-V": [12.1, 12.3, 12.4, 12.5], "spread": [null, 0.7, 0.6, 0.5]}, "desorption_of_its_by_product": {"log10_rate_constant_per_second": {"r²SCAN+rVV10": [12.7, "at once", "at once", "at once"], "rev-vdW-DF2": ["at once", "at once", "at once", "at once"], "optB88-vdW": [12.8, "at once", "at once", "at once"], "HSE06-D3(BJ)": ["at once", "at once", "at once", "at once"], "ωB97M-V": [12.1, "at once", "at once", "at once"]}}, "log10_chance_that_a_colliding_molecule_reacts_before_it_leaves": {"r²SCAN+rVV10": [-0.3, -1.6, -3.0, -4.0], "rev-vdW-DF2": [-2.9, -4.3, -5.3, -6.0], "optB88-vdW": [-0.1, -1.5, -2.9, -3.9], "HSE06-D3(BJ)": [-0.2, -1.7, -3.1, -4.1], "ωB97M-V": [-0.1, -1.3, -2.7, -3.7], "spread": [2.8, 3.0, 2.6, 2.3]}, "log10_rate_per_site_per_second_if_it_were_the_only_reaction": {"r²SCAN+rVV10": [3.9, 2.5, 1.1, 0.1], "rev-vdW-DF2": [1.3, -0.2, -1.2, -1.9], "optB88-vdW": [4.1, 2.7, 1.2, 0.2], "HSE06-D3(BJ)": [4.0, 2.4, 1.0, 0.0], "ωB97M-V": [4.1, 2.9, 1.4, 0.4], "spread": [2.8, 3.1, 2.6, 2.3]}}, {"equation": "Zr(NMe₂)₄ → ZrC₈H₂₄N₄*, with new covalent bonds, with further changes of bonds (path 1 of 2)", "vibrations": "calculated and estimated", "over_its_transition_state_from_the_bound_molecule": {"log10_prefactor_per_second_at_250_C": 10.5, "log10_rate_constant_per_second": {"r²SCAN+rVV10": [-4.8, -1.9, 0.1, 1.5], "rev-vdW-DF2": [-4.7, -1.8, 0.1, 1.6], "optB88-vdW": [-4.7, -1.8, 0.2, 1.6], "HSE06-D3(BJ)": [-4.9, -2.0, 0.0, 1.5], "ωB97M-V": [-4.4, -1.5, 0.4, 1.8], "spread": [0.5, 0.5, 0.4, 0.3]}}, "log10_rate_per_site_per_second_if_it_were_the_only_reaction": {"r²SCAN+rVV10": [-8.2, -7.9, -7.6, -7.5], "rev-vdW-DF2": [-10.8, -10.0, -9.4, -9.0], "optB88-vdW": [-6.8, -6.7, -6.7, -6.6], "HSE06-D3(BJ)": [-7.1, -7.0, -6.9, -6.8], "ωB97M-V": [-6.6, -6.6, -6.6, -6.6], "spread": [4.2, 3.4, 2.8, 2.4]}}, {"equation": "Zr(NMe₂)₄ → ZrC₈H₂₄N₄*, with new covalent bonds, with further changes of bonds (path 2 of 2)", "vibrations": "calculated and estimated", "over_its_transition_state_from_the_bound_molecule": {"log10_prefactor_per_second_at_250_C": 10.5, "log10_rate_constant_per_second": {"r²SCAN+rVV10": [-4.8, -1.9, 0.1, 1.5], "rev-vdW-DF2": [-4.7, -1.8, 0.2, 1.6], "optB88-vdW": [-4.7, -1.8, 0.2, 1.6], "HSE06-D3(BJ)": [-4.9, -2.0, 0.0, 1.5], "ωB97M-V": [-4.4, -1.5, 0.4, 1.8], "spread": [0.5, 0.5, 0.4, 0.3]}}, "log10_rate_per_site_per_second_if_it_were_the_only_reaction": {"r²SCAN+rVV10": [-8.2, -7.9, -7.6, -7.5], "rev-vdW-DF2": [-10.8, -10.0, -9.4, -9.0], "optB88-vdW": [-6.7, -6.7, -6.6, -6.6], "HSE06-D3(BJ)": [-7.1, -7.0, -6.9, -6.8], "ωB97M-V": [-6.7, -6.6, -6.6, -6.6], "spread": [4.1, 3.4, 2.8, 2.4]}}]}, "run_times": ["placing of the adsorbate's starts, by geometry alone: 11 s on 4 vCPUs (Intel Xeon).", "relaxations with a learned potential, and not DFT, 2 runs (142 atoms): 3 to 71 s each on one shared H100.", "anneals by molecular dynamics, and relaxations with a learned potential, and not DFT, 4 runs (132 to 142 atoms): 15 to 47 s each on one shared H100.", "search for poses with the learned potential PET-MAD-S 1.6.0 and D3 (142 atoms): 1,257 s on 16 vCPUs (Intel Xeon).", "r²SCAN+rVV10 relaxation, with the learned potential PET-MAD choosing the steps, 15 runs (105 to 142 atoms): 31 to 593 s each on 16 vCPUs (AMD EPYC, Intel Xeon).", "r²SCAN+rVV10 single point, with a search for lower electronic states, 19 runs (105 to 142 atoms): 36 to 370 s each on 16 vCPUs (AMD EPYC, Intel Xeon).", "r²SCAN+rVV10 relaxation of a molecule in the DFT code, with the learned potential PET-MAD choosing the steps (37 atoms): 55 s on 16 vCPUs (AMD EPYC).", "r²SCAN+rVV10 single point of a molecule in the DFT code, with a search for lower electronic states (37 atoms): 38 s on 16 vCPUs (AMD EPYC).", "search for the step's paths with the learned potential PET-MAD and D3(BJ) (142 atoms): 3,781 s on 32 vCPUs (AMD EPYC).", "first guesses at the step's saddles with the learned potential PET-MAD and D3(BJ) (142 atoms): 813 s on 16 vCPUs (AMD EPYC).", "searches for saddles and their ends with a learned potential, and not DFT, 3 runs (142 atoms): 38 to 206 s each on one shared H100.", "turning groups about their bonds, with no energies: 3 s on 4 vCPUs (AMD EPYC).", "checks of the proposed structures with the learned potential PET-MAD and D3(BJ) (142 atoms): 461 s on 8 vCPUs (Intel Xeon).", "r²SCAN+rVV10 search for saddles and their ends in the DFT code, with the learned potential PET-MAD choosing the steps, 3 runs (142 atoms): 574 to 2,423 s each on 32 vCPUs (AMD EPYC, Intel Xeon).", "r²SCAN+rVV10 relaxation of a molecule in the DFT code, with the learned potential PET-MAD choosing the steps (10 atoms): 30 s on 8 vCPUs (Intel Xeon).", "r²SCAN+rVV10 single point of a molecule in the DFT code, with a search for lower electronic states (10 atoms): 34 s on 8 vCPUs (Intel Xeon).", "rev-vdW-DF2 single point, with a search for lower electronic states, 5 runs (105 to 142 atoms): 25 to 96 s each on 16 vCPUs (AMD EPYC, Intel Xeon).", "optB88-vdW single point, with a search for lower electronic states, 5 runs (105 to 142 atoms): 31 to 111 s each on 16 vCPUs (AMD EPYC, Intel Xeon).", "HSE06-D3(BJ) single point, with a search for lower electronic states (132 atoms): 15 s on one H100.", "ωB97M-V single point, with a search for lower electronic states, 4 runs (132 to 142 atoms): 371 to 1,951 s each on 16 vCPUs (AMD EPYC, Intel Xeon).", "rev-vdW-DF2 single point of a molecule in the DFT code, with a search for lower electronic states (37 atoms): 112 s on 16 vCPUs (Intel Xeon).", "optB88-vdW single point of a molecule in the DFT code, with a search for lower electronic states (37 atoms): 22 s on 16 vCPUs (AMD EPYC).", "HSE06-D3(BJ) single point of a molecule in the DFT code, with a search for lower electronic states (37 atoms): 13 s on one H100.", "ωB97M-V single point of a molecule in the DFT code, with a search for lower electronic states (37 atoms): 27 s on one H100.", "rev-vdW-DF2 single point of a molecule in the DFT code, with a search for lower electronic states (10 atoms): 22 s on 8 vCPUs (Intel Xeon).", "optB88-vdW single point of a molecule in the DFT code, with a search for lower electronic states (10 atoms): 22 s on 8 vCPUs (Intel Xeon).", "HSE06-D3(BJ) single point of a molecule in the DFT code, with a search for lower electronic states (10 atoms): 26 s on 8 vCPUs (Intel Xeon).", "ωB97M-V single point of a molecule in the DFT code, with a search for lower electronic states (10 atoms): 67 s on 8 vCPUs (Intel Xeon).", "HSE06-D3(BJ) single point, with a search for lower electronic states (105 atoms): 18 s on one H200.", "ωB97M-V single point, with a search for lower electronic states (105 atoms): 30 s on one H100.", "rev-vdW-DF2 single points on 4 structures in the DFT code, with a search for lower electronic states (142 atoms): 153 s on 16 vCPUs (AMD EPYC).", "optB88-vdW single points on 4 structures in the DFT code, with a search for lower electronic states (142 atoms): 183 s on 16 vCPUs (AMD EPYC).", "HSE06-D3(BJ) single points on 4 structures in the DFT code, with a search for lower electronic states (142 atoms): 57 s on one H100.", "ωB97M-V single points on 4 structures in the DFT code, with a search for lower electronic states (142 atoms): 100 s on one H100.", "HSE06-D3(BJ) single point, with a search for lower electronic states, 3 runs (142 atoms): 222 to 439 s each on 16 vCPUs (Intel Xeon).", "rev-vdW-DF2 single points on 3 structures in the DFT code, with a search for lower electronic states, 2 runs (142 atoms): 296 to 403 s each on 16 vCPUs (Intel Xeon).", "optB88-vdW single points on 3 structures in the DFT code, with a search for lower electronic states, 2 runs (142 atoms): 119 to 161 s each on 16 vCPUs (AMD EPYC).", "HSE06-D3(BJ) single points on 3 structures in the DFT code, with a search for lower electronic states, 2 runs (142 atoms): 391 to 448 s each on 16 vCPUs (AMD EPYC).", "ωB97M-V single points on 3 structures in the DFT code, with a search for lower electronic states, 2 runs (142 atoms): 1,305 to 1,779 s each on 16 vCPUs (AMD EPYC).", "r²SCAN+rVV10 force constants by finite differences in the DFT code, 27 runs (37 to 142 atoms): 241 to 5,543 s each on 16 vCPUs (AMD EPYC, Intel Xeon).", "r²SCAN+rVV10 force constants by finite differences in the DFT code (10 atoms): 419 s on 8 vCPUs (Intel Xeon)."]}